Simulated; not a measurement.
{"formula": "TiRhBi", "space_group": "F-43m", "property": "band gap under pressure", "method": {"name": "r²SCAN, from cells of slightly less and more volume with the shape and atoms relaxed, at 0 K", "program": "dft", "known_error": "In our tests of r²SCAN on nine mostly stiff crystals without moments, the gap's dE/d ln V was on average 1.0 eV from the measured one and its dE/dP 7 meV per GPa, though a soft crystal's error per GPa can be many times that."}, "notes": ["The slopes leave out spin–orbit coupling, which can change them."], "caution": "Some of these results are doubtful; see the notes after them.", "values": {"gap_slope_with_pressure_meV_per_GPa": 5.6, "gap_slope_with_log_volume_eV": -0.77, "least_direct_gap_slope_with_log_volume_eV": null, "hydrostatic_bulk_modulus_GPa": 138}, "structure": {"cell": {"a": 6.231}, "sites": [["Ti", "4a", 0, 0, 0], ["Rh", "4c", 0.25, 0.25, 0.25], ["Bi", "4b", 0.5, 0.5, 0.5]], "relaxed_in": "r²SCAN", "starting_structure": "a calculated one from the Open Quantum Materials Database"}, "ground_state": {"method": "r²SCAN", "program": "dft", "energy_above_hull_meV_per_atom": 0, "band_gap_eV": 0.91, "band_gap_with_spin_orbit_eV": 0.87, "magnetic_order": "none"}, "notes_on_the_results": {"notes": ["With 2% less and more volume (steps of 0.02 in ln V), and the shape and atoms relaxed, the pressure changes by +2.88 and −2.62 GPa, which is a bulk modulus of 138 GPa.", "The r²SCAN gap changes by +15 meV when squeezed and by −15 meV when stretched, so dE/d ln V is −0.77 eV and dE/dP is 5.6 meV per GPa.", "The least direct gap changes by +42 meV when squeezed and by −57 meV when stretched. Those make no single slope. The squeezed side alone gives a dE/d ln V of −2.11 eV and the stretched side −2.85, and neither counts as a result.", "A slope of under 1 eV in the volume is within the method's error, so even its sign is unsure.", "The remaining notes are on the crystal's structure and ground state.", "Spin–orbit coupling narrows the gap in r²SCAN little, if at all. In our tests on such compounds of Pb, Bi or Po, that gap was typically 20 to 30% narrower than HSE06's, which may itself be too wide."]}, "run_times": {"this_property": ["r²SCAN relaxation in a fixed cell, 3 runs (3 atoms, 9×9×9 k-mesh, 1 step): 7 to 8 s each on 4 vCPUs (AMD EPYC), summing to 23 s.", "r²SCAN single point with band energies, 3 runs (3 atoms, 7×7×7 k-mesh, bands at 34 k-points): 6 s each on 4 vCPUs (AMD EPYC), summing to 18 s.", "Together these used 2.7 vCPU-minutes."]}}